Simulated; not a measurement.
{"formula": "NaLuP2Se6", "space_group": "P-31c", "property": "refractive index and optical absorption", "method": {"name": "r²SCAN+rVV10 by independent particles, moved to HSE06's gap, without excitons, local fields, phonons or spin–orbit coupling", "program": "dft", "known_error": "In our tests on 54 crystals with direct gaps over 1.2 eV, it missed the refractive index measured below the gap by 3% on average, while Abbe numbers were about a quarter too high, and absorption near the edge was often only half the measured."}, "notes": ["Local fields would lower the index and the absorption most for light polarised perpendicular to its layers. In our tests on four layered semiconductors, that index less the one within the layers was 0.2 to 0.6 too high, so a large birefringence may be half the real one, and a small one many times too small or of the wrong sign.", "The onsets share the error of HSE06's gap. In our tests on 150 semiconductors to which it gave 1 to 4 eV, HSE06 missed the measured gap by 0.3 eV on average, and was up to about 1 eV too narrow in ionic ones.", "Coordinates of k are in the reciprocal axes of the conventional cell.", "The remaining notes are on the crystal's structure and ground state.", "The gap in r²SCAN+rVV10 is typically 20 to 30% too narrow, by our tests."], "values": {"refractive_index_at_long_wavelengths": 2.5, "electronic_permittivity": 6.26, "refractive_index_at_589_nm": 2.68, "refractive_index_at_589_nm_by_polarisation": {"across c": 2.78, "along c": 2.48}, "birefringence_at_long_wavelengths": 0.245, "birefringence_at_589_nm": 0.299, "abbe_number": 11, "onset_of_direct_absorption_at_1_per_μm_eV": 3.16, "onset_above_band_gap_eV": 0.09, "onset_of_direct_absorption_at_10_per_μm_eV": 3.44, "direct_absorption_at_589_nm_per_μm": 0, "efficiency_of_an_ideal_solar_cell_0.5_μm_thick_by_direct_absorption_percent": 3.0}, "structure": {"cell": {"a": 6.663, "c": 13.446}, "sites": [["Na", "2c", "1/3", "2/3", 0.25], ["Lu", "2a", 0, 0, 0.25], ["P", "4f", "1/3", "2/3", 0.6667], ["Se", "12i", 0.0331, 0.3399, 0.6177]], "relaxed_in": "r²SCAN+rVV10", "starting_structure": "a guess, made by putting other elements into another crystal's structure, and relaxing or resizing it with learned potentials"}, "ground_state": {"method": "r²SCAN+rVV10", "program": "dft", "energy_above_hull_meV_per_atom": 0, "magnetic_order": "none"}, "notes_on_the_results": {"notes": ["Every transition is moved up by 0.56 eV, which makes the least direct gap 3.09 eV, as in HSE06. The band gap in HSE06 is 3.06 eV, and without phonons nothing is absorbed between the two.", "The transition across r²SCAN+rVV10's least direct gap, at a point near k = (0.6, −0.25, 0.14), is weak: its Kane energy 2|p|²/m is 0.01 eV, as a mean over polarisations (0.02 across c and 0.00 along c). The first transition at that point whose mean Kane energy is 1 eV or more lies 0.99 eV higher.", "Some polarisation reaches 1 per μm at 3.12 eV, and at 3.22 eV all of them do, a spread of 0.10 eV. By axis, it is first reached at 3.22 eV across c and 3.12 eV along c.", "Up to 10 eV, the mean ε₂, smoothed by 0.1 eV, has peaks of 12 at 4.4 eV and 7.7 at 7.8 eV.", "Sunlight (AM1.5G) offers 1.5 mA/cm² above the band gap of 3.06 eV, of which a film 500 nm thick on a mirror, with no reflection at its front, absorbs 1.2. With only the radiative loss of a perfect absorber with that gap, a film's efficiency would be 3.0%."]}, "run_times": {"this_property": ["HSE06 single point with band energies (20 atoms, 32 k-points, bands at 2 k-points): 65 s on 16 vCPUs (Intel Xeon).", "r²SCAN+rVV10 single point with independent-particle optics (20 atoms, 48 k-points, 244 bands, k·p interpolation between the k-points): 2.7 min on 4 vCPUs (Intel Xeon).", "r²SCAN+rVV10 single point with independent-particle optics (20 atoms, 48 k-points, 1 k-point for the optics, 51 empty bands): 88 s on 4 vCPUs (Intel Xeon).", "Together these used 34 vCPU-minutes."]}}